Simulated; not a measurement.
{"formula": "YSc2Ru", "space_group": "P4/mmm", "property": "vacancy", "of": {"defect": "Y vacancy", "charge": 0}, "method": {"name": "r²SCAN supercell, relaxed in a fixed cell", "program": "dft", "known_error": "In 25 pure metals the vacancy's energy was 0.3 eV from the measured one on average and up to 1.1 eV off; no alloy or metallic compound was checked, and of magnetic compounds only two oxides, whose O vacancies were 0.3 and 0.9 eV too high."}, "structure": {"cell": {"a": 3.257, "c": 8.563}, "sites": [["Y", "1a", 0, 0, 0], ["Sc", "2h", 0.5, 0.5, 0.3234], ["Ru", "1b", 0, 0, 0.5]], "relaxed_in": "r²SCAN", "starting_structure": "a calculated one from the Alexandria database"}, "values": {"formation_energy_with_its_atom_put_in_its_element_eV": null, "element_as": null, "change_of_net_moment_muB": null}, "ground_state": {"method": "r²SCAN", "program": "dft", "energy_above_hull_meV_per_atom": 63, "magnetic_order": "none"}, "notes_on_the_results": {"notes": ["Its energy isn't settled. It changes the moments of atoms over 5.4 Å away by up to 0.6 μB, so either its own holes or electrons have settled far from it, or the whole supercell has turned magnetic. In a supercell of 48 atoms that repeats every 10.8 Å, the calculation gave 0.19 eV for the vacancy, against hcp Y (space group P6_3/mmc, ferromagnetic in r²SCAN, unlike the real metal; the moments lower that metal by about 40 meV per Y atom). The cell's net moment changed by 3.27 μB. A lone vacancy's energy in this crystal may be very different, so nothing here counts as a value. A learned potential (PET-OMat) gave DFT its first guess."]}, "run_times": {"this_property": ["The learned potential PET-OMat, relaxations of a supercell with a vacancy (47 atoms, 1 defect position): 21 s on 16 vCPUs (Intel Xeon).", "r²SCAN relaxation in a fixed cell, 5 runs (18 k-points): from 22 s (47 atoms, 5 steps) to 5.5 min (47 atoms, spin-polarised, 5 steps) on 16 vCPUs, summing to 9.9 min.", "r²SCAN single point, 9 runs (47 atoms, spin-polarised): from 78 s (18 k-points) to 9.4 min (144 k-points) on 16 vCPUs (AMD EPYC), summing to 31 min.", "r²SCAN single point, 2 runs (4 atoms): 16 s (216 k-points) and 38 s (1,728 k-points) on 4 vCPUs (AMD EPYC).", "Together these used 11 vCPU-hours.", "Its runs, timed or not, include those on the perfect crystal, but not any shared ones behind its element's energy."]}}